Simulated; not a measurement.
{"formula": "Hf6BAs2", "space_group": "P-62m", "property": "relaxed structure and formation energy", "method": {"name": "r²SCAN", "program": "dft", "known_error": "On compounds other than oxides and halides in our tests, it missed measured formation enthalpies by 0.06 eV per atom and volumes by 1.6% on average. Its competing phases and elements may have used any of our builds. Put on one zero, their energies agreed within 0.13 meV per atom in nine of ten, but about one magnetic run in fifty ended in another state."}, "notes": ["A learned potential took the relaxation's first steps, and DFT finished it. No distortion of lower symmetry was looked for, except any that an order of spins or orbitals brings, so the crystal may be unstable against one.", "The values with spin–orbit coupling rest on a further run, with no atom moved. All the others leave it out.", "The hull is built from a list of measured and predicted phases of these elements, in the same method. Most of those were relaxed by a learned potential and then loosely by DFT, which in a few left the potential's cell as it was.", "In our tests the cohesive energies of 22 transition metals missed by 0.4 eV per atom on average, and a compound carries its elements' errors in proportion.", "The states at the Fermi level are averaged over about 0.1 eV.", "A label such as Hf1 counts that element's sites, in the structure's order.", "Our list of phases has no other structure of this formula, so none was compared."], "structure": {"cell": {"a": 7.192, "c": 3.598}, "sites": [["Hf", "3f", 0.4045, 0, 0], ["Hf", "3g", 0.7615, 0, 0.5], ["B", "1a", 0, 0, 0], ["As", "2d", "1/3", "2/3", 0.5]], "relaxed_in": "r²SCAN", "before_relaxation": {"source": "a calculated one from the Open Quantum Materials Database", "space_group": "P-62m", "cell": {"a": 7.229, "c": 3.602}, "sites": [["Hf", "3f", 0.4037, 0, 0], ["Hf", "3g", 0.7612, 0, 0.5], ["B", "1a", 0, 0, 0], ["As", "2d", "1/3", "2/3", 0.5]]}}, "values": {"formation_energy_eV_per_atom": -0.799, "energy_above_hull_meV_per_atom": 10, "cohesive_energy_eV_per_atom": 6.37, "band_gap_eV": 0.0, "states_at_fermi_level_per_eV_per_atom": 0.23, "unenhanced_sommerfeld_coefficient_mJ_per_K2_per_mol_of_atoms": 0.55, "density_g_per_cm3": 12.69, "volume_Å3_per_atom": 17.91, "magnetic_order": "none", "formation_energy_with_spin_orbit_eV_per_atom": -0.801, "band_gap_with_spin_orbit_eV": 0.0, "states_at_fermi_level_with_spin_orbit_per_eV_per_atom": 0.24, "dimensions_of_bonding": 3, "is_polar": false, "nearest_neighbours_Å": {"Hf–B": 2.49, "Hf–As": 2.8}, "neighbours": {"Hf1": "4 As at 2.83 Å, 1 B at 2.91 Å and 12 Hf (6 at 3.11 to 3.14 and 6 at 3.60 to 3.79 Å)", "Hf2": "2 B at 2.49 Å (93° apart), 2 As at 2.80 Å and 10 Hf (8 at 2.97 to 3.14 and 2 at 3.60 Å) [HfB₂As₂ tetrahedron, angles 93 to 118°]", "B": "9 Hf (6 at 2.49 and 3 at 2.91 Å)", "As": "9 Hf (3 at 2.80 and 6 at 2.83 Å)"}, "lowest_mixture_of_other_formulas": [{"formula": "Hf3As", "space_group": "C2/c", "share_of_atoms": 0.667, "formation_energy_eV_per_atom": -0.719, "structure_is_from": "the Materials Project"}, {"formula": "Hf2As", "space_group": "Pnnm", "share_of_atoms": 0.167, "formation_energy_eV_per_atom": -0.904, "structure_is_from": "the Materials Project"}, {"formula": "HfB2", "space_group": "P6/mmm", "share_of_atoms": 0.167, "formation_energy_eV_per_atom": -1.07, "structure_is_from": "the Materials Project"}], "energy_above_that_mixture_meV_per_atom": 10}, "notes_on_the_results": {"notes": ["Through its 4 As, Hf1 shares edges with 8 Hf, and corners with 16 Hf (Hf–As–Hf 67 to 141°). Through its 2 As, Hf2 shares edges with 2 Hf, and corners with 12 Hf (Hf–As–Hf 67 to 141°). That count leaves out B.", "The formation energy is relative to hcp Hf, α-rhombohedral B and black As (not its usual form).", "No lower state came from starting with parallel spins."]}, "run_times": {"relaxation_and_ground_state": ["The learned potential PET-MAD, first guess at the structure, which DFT may not use (9 atoms): 14 s on 4 vCPUs (AMD EPYC).", "r²SCAN single point, 5 runs (9 atoms): from 11 s (250 k-points, light settings) to 23 s (686 k-points) on 4 vCPUs (AMD EPYC), summing to 88 s.", "r²SCAN relaxation (9 atoms, 275 k-points, 7 steps): 27 s on 4 vCPUs (AMD EPYC).", "r²SCAN relaxation (9 atoms, 686 k-points, 4 steps): 14 s on 16 vCPUs (AMD EPYC).", "r²SCAN single point with band energies (9 atoms, 396 k-points, bands at 132 k-points): 15 s on 16 vCPUs (AMD EPYC).", "r²SCAN single point with density of states (9 atoms, 128 k-points, 1,024-point k-mesh for the density of states): 16 s on 4 vCPUs (AMD EPYC).", "r²SCAN+SOC single point with density of states (9 atoms, 128 k-points, 1,024-point k-mesh for the density of states): 30 s on 16 vCPUs (AMD EPYC).", "Together these used 25 vCPU-minutes."]}}